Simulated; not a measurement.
{"formula": "ThPtAl", "space_group": "P-62m", "property": "orbital make-up of the electronic states", "method": {"name": "r²SCAN, with Löwdin's projections of the states", "program": "our DFT code", "known_error": "In our tests on 61 crystals, our DFT code and VASP agreed within 0.05 eV on a centre and 1 point on a share nine times in ten, but another choice of orbitals often changes a share by 10 to 60% of itself, and typically moves a centre by 0.1 eV, or by 0.3 for an early metal's d and 0.7 for a metal's p."}, "notes": ["Our DFT code projects the states on free atoms' orbitals, made orthogonal by Löwdin's method, and our own script averages over energy, so counts and shares are approximate.", "A shell's centre is the mean energy of the middle 80% of its filled states, over all its element's atoms, and its marks are the means around their 10% and 90% points. Its count includes its share of the bonds, so a formally empty shell has one too.", "Energies are from the Fermi level, and states are counted down to −12 eV, or −17 for Th 6d and Al 3p. A shell may have gaps between its marks, so its centre is a mean and needn't be a level. Weight in a distant band can pull a mark far out, and the centre too.", "Densities of states are of both spins, and are converged to about 5%, except beside narrow peaks and in dips. Those at the Fermi level are averaged over about 0.1 eV, so beside a steep edge they take in its tail.", "The rest of the states lies in shells that aren't named, such as most elements' outer s, or in no orbital, as between the atoms. Most metals' empty p shells aren't projected on, so their neighbours' counts and shares take in part of that weight.", "The d shell of Th is wide enough to take in part of the neighbours' states, so its weight in the filled states and at the Fermi level can be too high.", "The f shell of Th is empty in the free atom, so its count is mixed in from other states, and its weight in the filled states and at the Fermi level depends much on the projection.", "These states are calculated without spin–orbit coupling, which would split Pt 5d, Th 5f and Th 6d."], "caution": "The crystal's structure or ground state is in some doubt; see the notes after the results.", "structure": {"cell": {"a": 7.296, "c": 4.172}, "sites": [["Th", "3f", 0.4209, 0, 0], ["Pt", "1a", 0, 0, 0], ["Pt", "2d", "1/3", "2/3", 0.5], ["Al", "3g", 0.7696, 0, 0.5]], "relaxed_in": "r²SCAN", "starting_structure": "a calculated one from the Materials Project"}, "values": {"filled_shells": {"Th 6d": {"electrons_per_atom": 2.8, "centre_eV": -2.97, "lower_mark_eV": -5.8, "upper_mark_eV": -0.5}, "Th 5f": {"electrons_per_atom": 0.6, "centre_eV": -2.21, "lower_mark_eV": -4.6, "upper_mark_eV": -0.3}, "Pt 5d": {"electrons_per_atom": 8.8, "centre_eV": -4.18, "lower_mark_eV": -5.2, "upper_mark_eV": -2.9}, "Al 3p": {"electrons_per_atom": 2.2, "centre_eV": -2.89, "lower_mark_eV": -6.3, "upper_mark_eV": -0.5}}, "states_at_the_fermi_level_per_eV_per_atom": 0.33, "mean_states_per_eV_per_atom_in_ranges_from_the_fermi_level": {"−1.5 to 0 eV": 0.6, "−0.3 to 0 eV": 0.4, "0 to 0.3 eV": 0.41, "0 to 1.5 eV": 0.68}, "shares_at_the_fermi_level_percent": {"Th 6d": 43, "Al 3p": 20, "Th 5f": 14, "Pt 5d": 10, "the rest": 13}, "states_at_the_fermi_level_per_eV_per_atom_of_its_element": {"Th 6d": 0.42, "Th 5f": 0.13, "Pt 5d": 0.095, "Al 3p": 0.2}}, "ground_state": {"method": "r²SCAN", "program": "our DFT code", "energy_above_hull_meV_per_atom": 0, "magnetic_order": "none"}, "notes_on_the_results": {"notes": ["Within 1.5 eV of the Fermi level the density of states, per eV and atom and averaged over about 0.1 eV, is highest (1.13) at +0.95 eV. Within 1.5 eV of the Fermi level it is lowest (0.30) at +0.05 eV.", "The remaining notes are on the crystal's structure and ground state.", "Learned potentials relaxed some other structures of this formula and put them higher, and DFT didn't calculate them, so one may still be lower.", "Spin–orbit coupling takes the ground state's density of states at the Fermi level from 0.33 to 0.26 per eV per atom."]}, "run_times": {"this_property": ["Our DFT code, r²SCAN single point with density of states (9 atoms, 324 k-points, 1,936-point k-mesh for the density of states): 20 s on 16 vCPUs (AMD EPYC)."]}}